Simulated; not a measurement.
{"material": "amorphous SiO₂/largely crystalline HfO₂ with an oxide layer of 50% La and 50% Lu", "family": "dipole layers between amorphous silica and largely crystalline hafnia", "design": {"dopant": "La", "codopant": "Lu", "share": 50}, "added_cations_1e14_per_cm2": {"La": 3.63, "Lu": 3.63}, "method": "Learned potentials made this structure. NEP89 quenched the two films, and PET-MAD relaxed them, and then, with every mass set to 25 u, melted the middle of the stack at 5000 K, held it at 3200 K for 4.5 ps, cooled it to 1400 K in 9 ps and then to 100 K, and relaxed it. r²SCAN at 500 eV (PAW, Γ point, dipole correction) then relaxed it for up to 12 steps, towards 0.12 eV/Å. Atoms tagged 0 stayed where the potentials put them, and those tagged 2 moved as one body. The undoped stacks' and crystalline oxides' values were calculated beforehand in the DFT code, with the same PAW files. A threshold shift is the vacuum step of a blank, which is the same stack with a layer of HfO₂, less this stack's.", "check_against_measurements": "This method missed its check: for six elements, differences between mean shifts were 0.32 V off, where 0.25 was allowed and predicting no change gives 0.44. That supports a large change's direction, and not its size. The other quantities are unchecked. No measured shift was compared for Lu.", "limits": "There is no silicon channel, gate metal or fixed charge, and the layer was put at the interface by hand. The potentials have no explicit long-range electrostatics. PET-MAD's energies favour large dipoles more than r²SCAN's do, so it probably exaggerates differences between layers. The slab's free faces can set its gap. The melt's height is fixed by an assumed volume for each oxide, which the added thickness mostly repeats.", "note": "This is one small glass. Its step scatters from glass to glass by 0.6 to 1.2 V, depending on the layer, so only the mean of many is a prediction. A state's shares are as the DFT code divides it among the atoms, and another division would give other shares.", "zero_of_the_shifts": "The blank only adds HfO₂ to HfO₂, which should shift nothing, yet its vacuum step lies 0.26 ± 0.05 V from that of the stack with no layer, for an unknown cause. So the zero of these shifts is unsure by about that much, and those from the blank were mostly more negative than the measured ones.", "threshold_shift_of_all_cells_V": {"mean": -0.413, "standard_error": 0.068, "cells": 128, "mean_from_the_stack_with_no_layer": -0.148}, "r2SCAN": {"vacuum_step_hafnia_less_silica_eV": -1.347, "slab_gap_eV": 3.9, "highest_filled_state_shares": {"O": 0.9, "Si": 0.0, "Hf": 0.01, "La": 0.04, "Lu": 0.05}, "lowest_empty_state_shares": {"O": 0.4, "Si": 0.0, "Hf": 0.6, "La": 0.0, "Lu": 0.0}, "threshold_shift_V": 0.176, "largest_force_left_eV_per_angstrom": 0.38, "dopants": {"La": {"effective_coordination_number": 5.1, "oxygen_bond_angstrom": 2.412, "share_of_its_oxygens_on_Si": 0.33, "share_of_its_oxygens_on_Hf": 0.62}, "Lu": {"effective_coordination_number": 4.67, "oxygen_bond_angstrom": 2.153, "share_of_its_oxygens_on_Si": 0.38, "share_of_its_oxygens_on_Hf": 0.56}}, "Si_O_Si_bridges": 42, "oxygens_on_one_Si": 12, "O_O_bonds": 0}, "structure_from_the_learned_potentials": {"cell_angstrom": [10.5, 10.5, 29.0], "elements": "O O O O O Si Si O O O O O O O Si O O Si O O O Si Si Si Si O O Si O O O Si O Si O O O O O O O Si O O O Si O Si O O Si Si O O Si O Si O O Si Si O O O Si O Si O O Si O Si Hf Hf Hf Hf Hf O O O O Hf O O Hf O Hf Hf Hf O O O O Hf O Hf O O O O O O O O O O O O O O O Hf Hf O Hf O Hf O O O Hf O Hf O O O O Hf O Hf O Hf Hf Hf O O O O O O O O O Hf O La O O O La O La O O La Lu Lu O Lu O O O Lu O", "tags": "11101111001111100001111010001011000001101101100001000001001011000110000121212121212221212211122211122221221121121221221211112211111121221221221111111111111111111111", "positions_angstrom": [[3.208, 8.974, 12.734], [5.329, 9.855, 11.13], [2.28, 4.786, 9.84], [6.349, 4.383, 5.572], [6.798, 8.954, 9.123], [2.945, 6.022, 10.7], [1.4, 2.986, 13.442], [4.505, 6.053, 10.377], [3.03, 7.819, 5.925], [0.044, 4.913, 8.303], [10.182, 0.135, 9.994], [7.454, 2.957, 12.461], [0.004, 9.09, 12.243], [6.753, 4.968, 11.222], [3.774, 9.918, 11.589], [4.617, 9.996, 6.093], [5.6, 1.878, 5.579], [1.66, 4.864, 8.359], [2.139, 3.711, 7.327], [2.624, 5.962, 12.236], [6.513, 7.552, 11.332], [6.335, 3.409, 11.39], [2.453, 8.739, 9.229], [7.954, 4.515, 5.837], [6.086, 6.236, 10.503], [3.749, 8.804, 8.274], [10.024, 2.492, 7.258], [2.183, 3.877, 5.706], [6.338, 2.696, 9.935], [4.959, 3.397, 7.652], [3.596, 0.935, 12.178], [9.548, 9.484, 11.025], [3.728, 3.622, 5.276], [8.817, 10.15, 5.973], [9.662, 0.844, 5.241], [1.021, 2.878, 5.111], [1.15, 9.013, 8.271], [4.829, 3.306, 12.006], [6.578, 6.34, 8.985], [2.187, 6.271, 7.764], [1.515, 4.45, 14.161], [3.6, 2.377, 11.438], [5.723, 0.973, 8.051], [9.574, 8.368, 9.775], [2.764, 9.904, 10.301], [6.803, 7.678, 8.124], [1.872, 5.429, 5.297], [10.202, 9.527, 8.755], [5.679, 7.827, 6.955], [7.982, 9.76, 11.398], [5.149, 3.364, 6.024], [10.038, 2.383, 5.63], [9.385, 9.998, 7.474], [8.171, 4.303, 7.452], [5.798, 0.552, 6.469], [3.854, 2.191, 9.821], [9.48, 3.697, 8.2], [8.848, 3.365, 5.09], [1.9, 1.902, 14.568], [4.233, 8.568, 6.76], [6.671, 9.059, 10.749], [9.217, 3.205, 9.677], [7.244, 10.468, 6.09], [8.555, 5.945, 5.32], [9.135, 7.288, 6.039], [2.265, 3.049, 12.034], [5.192, 2.304, 8.848], [8.223, 7.359, 7.398], [0.26, 7.228, 6.217], [1.817, 6.752, 6.253], [8.934, 8.699, 5.238], [2.81, 6.622, 17.572], [0.886, 1.329, 23.473], [4.683, 4.798, 19.703], [3.481, 3.079, 22.388], [10.145, 8.242, 19.799], [8.729, 6.579, 22.365], [3.771, 3.007, 20.133], [2.364, 4.828, 22.093], [3.91, 6.297, 16.446], [7.609, 4.83, 22.08], [7.866, 3.287, 18.562], [4.851, 3.083, 23.862], [7.294, 10.073, 23.898], [6.146, 1.327, 23.484], [8.948, 10.124, 20.23], [3.482, 6.581, 22.386], [7.615, 9.911, 18.485], [8.727, 10.079, 22.364], [2.038, 3.076, 23.91], [6.199, 2.146, 18.835], [7.414, 2.865, 16.621], [4.095, 3.262, 17.144], [6.146, 4.829, 23.482], [10.096, 3.078, 23.84], [0.89, 4.826, 23.475], [0.894, 9.898, 19.464], [1.856, 9.526, 16.352], [10.077, 10.312, 15.196], [4.891, 1.335, 21.903], [4.891, 8.329, 21.902], [7.295, 6.579, 23.896], [2.036, 6.579, 23.902], [0.903, 3.279, 19.68], [7.61, 8.328, 22.078], [10.138, 1.332, 21.884], [1.354, 1.399, 18.017], [10.449, 2.427, 13.019], [10.139, 8.333, 21.885], [0.718, 7.216, 14.496], [0.89, 6.698, 19.696], [6.147, 8.326, 23.48], [5.605, 1.813, 16.721], [7.294, 3.08, 23.898], [0.89, 8.33, 23.473], [4.284, 6.613, 20.328], [3.479, 10.082, 22.385], [4.85, 10.082, 23.857], [6.162, 10.133, 19.94], [2.035, 10.079, 23.906], [2.421, 10.052, 18.1], [2.975, 5.258, 18.597], [2.299, 3.244, 18.1], [3.584, 10.019, 20.204], [10.097, 6.58, 23.84], [4.85, 6.58, 23.862], [8.914, 3.04, 20.275], [4.889, 8.425, 19.725], [6.407, 8.139, 18.449], [0.224, 5.418, 15.519], [1.122, 3.943, 16.762], [10.29, 5.062, 19.791], [8.727, 3.08, 22.365], [10.393, 1.324, 19.691], [2.363, 1.331, 22.09], [10.138, 4.827, 21.887], [5.443, 2.521, 14.901], [2.365, 8.332, 22.092], [4.889, 4.834, 21.902], [1.284, 6.696, 17.024], [10.094, 10.085, 23.839], [7.61, 1.328, 22.087], [8.907, 6.606, 20.288], [4.84, 1.157, 19.83], [9.361, 3.988, 15.095], [10.158, 1.899, 15.975], [6.415, 4.824, 18.803], [9.027, 1.393, 18.236], [6.245, 5.283, 15.125], [7.216, 6.354, 16.984], [2.213, 7.409, 10.152], [1.575, 10.15, 13.89], [6.738, 0.139, 16.904], [9.892, 5.533, 12.128], [4.029, 4.532, 14.98], [0.757, 6.963, 12.438], [10.413, 8.415, 16.147], [4.092, 0.713, 17.945], [9.388, 3.654, 11.655], [9.137, 6.666, 15.962], [3.284, 8.068, 18.344], [9.137, 4.791, 18.155], [7.314, 3.626, 14.575], [9.16, 8.624, 18.021]]}, "structure_after_r2SCAN": {"cell_angstrom": [10.5, 10.5, 29.0], "elements": "O O O O O Si Si O O O O O O O Si O O Si O O O Si Si Si Si O O Si O O O Si O Si O O O O O O O Si O O O Si O Si O O Si Si O O Si O Si O O Si Si O O O Si O Si O O Si O Si Hf Hf Hf Hf Hf O O O O Hf O O Hf O Hf Hf Hf O O O O Hf O Hf O O O O O O O O O O O O O O O Hf Hf O Hf O Hf O O O Hf O Hf O O O O Hf O Hf O Hf Hf Hf O O O O O O O O O Hf O La O O O La O La O O La Lu Lu O Lu O O O Lu O", "tags": "11101111001111100001111010001011000001101101100001000001001011000110000121212121212221212211122211122221221121121221221211112211111121221221221111111111111111111111", "positions_angstrom": [[3.153, 8.99, 12.768], [5.253, 9.66, 11.107], [2.346, 4.82, 9.826], [6.349, 4.383, 5.572], [6.809, 8.954, 9.111], [2.934, 6.068, 10.716], [1.271, 2.752, 13.379], [4.524, 6.191, 10.629], [3.03, 7.819, 5.925], [0.044, 4.913, 8.303], [10.143, 0.19, 9.931], [7.126, 2.767, 12.383], [-0.097, 9.136, 12.164], [6.751, 4.93, 11.226], [3.742, 9.911, 11.624], [4.617, 9.996, 6.093], [5.6, 1.878, 5.579], [1.66, 4.864, 8.359], [2.139, 3.711, 7.327], [2.427, 5.998, 12.217], [6.725, 7.531, 11.329], [6.178, 3.392, 11.265], [2.458, 8.779, 9.23], [7.954, 4.515, 5.837], [6.125, 6.257, 10.545], [3.749, 8.804, 8.274], [10.024, 2.492, 7.258], [2.183, 3.877, 5.706], [6.277, 2.703, 9.835], [4.959, 3.397, 7.652], [3.788, 0.956, 12.125], [9.469, 9.607, 10.977], [3.728, 3.622, 5.276], [8.817, 10.15, 5.973], [9.662, 0.844, 5.241], [1.021, 2.878, 5.111], [1.15, 9.013, 8.271], [4.636, 3.465, 11.754], [6.491, 6.348, 8.989], [2.187, 6.271, 7.764], [1.268, 4.249, 13.993], [3.514, 2.338, 11.346], [5.723, 0.973, 8.051], [9.556, 8.397, 9.801], [2.723, 9.926, 10.328], [6.803, 7.678, 8.124], [1.872, 5.429, 5.297], [10.202, 9.527, 8.755], [5.679, 7.827, 6.955], [7.913, 9.888, 11.342], [5.149, 3.364, 6.024], [10.038, 2.383, 5.63], [9.385, 9.998, 7.474], [8.171, 4.303, 7.452], [5.798, 0.552, 6.469], [3.761, 2.121, 9.725], [9.48, 3.697, 8.2], [8.848, 3.365, 5.09], [1.708, 1.689, 14.526], [4.233, 8.568, 6.76], [6.668, 9.048, 10.733], [9.202, 3.32, 9.735], [7.244, 10.468, 6.09], [8.555, 5.945, 5.32], [9.135, 7.288, 6.039], [2.117, 2.838, 11.947], [5.114, 2.272, 8.803], [8.223, 7.359, 7.398], [0.26, 7.228, 6.217], [1.817, 6.752, 6.253], [8.934, 8.699, 5.238], [1.798, 6.65, 17.337], [-0.088, 1.335, 23.021], [3.76, 4.715, 19.031], [2.507, 3.086, 21.936], [9.1, 8.29, 19.345], [7.755, 6.586, 21.913], [2.782, 3.028, 19.754], [1.391, 4.834, 21.641], [3.035, 6.452, 16.322], [6.636, 4.836, 21.628], [6.941, 3.388, 18.128], [3.878, 3.09, 23.41], [6.32, 10.08, 23.446], [5.172, 1.334, 23.032], [7.916, 10.113, 19.771], [2.508, 6.587, 21.934], [6.598, 10.029, 18.004], [7.753, 10.085, 21.912], [1.064, 3.083, 23.458], [5.236, 2.338, 18.511], [6.502, 2.966, 16.21], [3.321, 3.61, 17.121], [5.172, 4.835, 23.03], [9.122, 3.085, 23.388], [-0.083, 4.833, 23.023], [-0.111, 9.942, 19.166], [1.074, 9.413, 16.182], [9.5, 10.238, 14.786], [3.917, 1.342, 21.451], [3.918, 8.336, 21.45], [6.321, 6.586, 23.444], [1.063, 6.586, 23.45], [-0.042, 3.29, 19.222], [6.637, 8.335, 21.626], [9.164, 1.339, 21.432], [0.281, 1.377, 17.621], [10.305, 2.215, 12.925], [9.165, 8.339, 21.433], [0.45, 7.276, 14.17], [-0.075, 6.827, 19.298], [5.174, 8.333, 23.028], [4.569, 2.13, 16.329], [6.32, 3.087, 23.446], [-0.084, 8.336, 23.021], [3.504, 6.548, 19.794], [2.506, 10.089, 21.933], [3.876, 10.089, 23.405], [5.194, 10.203, 19.462], [1.062, 10.086, 23.454], [1.461, 10.128, 17.908], [1.837, 5.257, 18.301], [1.353, 3.196, 17.672], [2.655, 10.06, 19.749], [9.123, 6.587, 23.388], [3.876, 6.587, 23.41], [7.974, 3.026, 19.831], [3.962, 8.391, 19.279], [5.473, 8.228, 17.975], [-0.488, 5.348, 14.808], [0.173, 3.867, 16.307], [9.449, 5.122, 19.348], [7.754, 3.086, 21.913], [9.363, 1.365, 19.241], [1.389, 1.338, 21.638], [9.165, 4.834, 21.435], [4.475, 2.992, 14.576], [1.392, 8.339, 21.64], [3.915, 4.84, 21.45], [0.34, 6.647, 16.645], [9.12, 10.091, 23.387], [6.636, 1.335, 21.635], [7.942, 6.621, 19.816], [3.892, 1.241, 19.399], [8.646, 3.846, 14.444], [9.352, 1.807, 15.496], [5.582, 4.939, 18.278], [8.004, 1.374, 17.777], [5.649, 5.641, 14.799], [6.651, 6.543, 16.726], [2.206, 7.429, 10.131], [1.337, 9.971, 13.934], [5.54, 0.35, 16.568], [9.71, 5.438, 12.61], [3.374, 5.285, 14.449], [0.483, 6.997, 12.162], [9.664, 8.328, 15.743], [2.911, 1.089, 17.576], [9.13, 3.578, 11.833], [8.492, 6.589, 15.289], [2.228, 8.095, 18.137], [8.275, 4.854, 17.745], [6.498, 3.835, 14.289], [8.176, 8.627, 17.483]]}, "run_times": ["melt and quench of 2 cells with the learned potential PET-MAD, 64 runs (164 atoms): 2,017 to 5,329 s each on 4 vCPUs (AMD EPYC, Intel Xeon).", "r²SCAN relaxation, 128 runs (164 atoms): 129 to 757 s each on 16 vCPUs (AMD EPYC, Intel Xeon).", "HSE06 single point, 4 runs (164 atoms): 446 to 732 s each on 16 vCPUs (AMD EPYC, Intel Xeon)."]}